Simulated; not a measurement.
{"formula": "PdPt12Zn3", "space_group": "P4/mmm", "property": "relaxed structure and formation energy", "method": {"name": "r²SCAN", "program": "our DFT code", "known_error": "On alloys and other crystals with few anions or none in our tests, it missed measured formation enthalpies by 0.05 eV per atom and volumes by 1.5% on average. Its competing phases and elements may have used any of our builds. Put on one zero, their energies agreed within 0.13 meV per atom in nine of ten, but about one magnetic run in fifty ended in another state."}, "notes": ["A learned potential took the relaxation's first steps, and DFT finished it. No distortion of lower symmetry was looked for, except any that an order of spins or orbitals brings, so the crystal may be unstable against one.", "The values with spin–orbit coupling rest on a further run, with no atom moved. All the others leave it out. In our tests on six compounds, our DFT code and VASP differed by 0.01 eV per atom on average in the coupling's effect on the formation energy.", "The hull is built from a list of measured and predicted phases of these elements, in the same method. Most of those were relaxed by a learned potential and then loosely by DFT, which in a few left the potential's cell as it was.", "In our tests the cohesive energies of 22 transition metals missed by 0.4 eV per atom on average, and a compound carries its elements' errors in proportion.", "The states at the Fermi level are averaged over about 0.1 eV.", "A label such as Pt1 counts that element's sites, in the structure's order.", "The formation energy is relative to fcc Pd (ferromagnetic in r²SCAN, unlike the real metal; the moments lower that metal by about 10 meV per Pd atom), fcc Pt and hcp Zn.", "Our list of phases has no other structure of this formula, so none was compared."], "values": {"formation_energy_eV_per_atom": -0.296, "energy_above_hull_meV_per_atom": 0, "cohesive_energy_eV_per_atom": 5.09, "band_gap_eV": 0.0, "states_at_fermi_level_per_eV_per_atom": 0.79, "unenhanced_sommerfeld_coefficient_mJ_per_K2_per_mol_of_atoms": 1.85, "density_g_per_cm3": 18.46, "volume_Å3_per_atom": 14.86, "magnetic_order": "none", "formation_energy_with_spin_orbit_eV_per_atom": -0.276, "band_gap_with_spin_orbit_eV": 0.0, "states_at_fermi_level_with_spin_orbit_per_eV_per_atom": 0.84, "dimensions_of_bonding": 3, "is_polar": false, "nearest_neighbours_Å": {"Pt–Pt": 2.74, "Pt–Zn": 2.74, "Pd–Pt": 2.76}, "neighbours": {"Pd": "12 Pt (4 at 2.76 and 8 at 2.79 Å) [cuboctahedron]", "Pt1": "4 Pd at 2.76 Å and 8 Pt at 2.79 Å [cuboctahedron]", "Pt2, Pt3 and Pt5": "8 Pt at 2.74 to 2.76 Å and 4 Zn at 2.75 to 2.76 Å [cuboctahedron]", "Pt4": "8 Pt (2 at 2.74, 4 at 2.76 and 2 at 2.79 Å), 2 Zn at 2.74 Å and 2 Pd at 2.79 Å [cuboctahedron]", "Zn1 and Zn2": "12 Pt at 2.74 to 2.76 Å [cuboctahedron]"}, "shortest_distances_of_other_pairs_Å": {"Zn–Zn": 3.87, "Pd–Pd": 3.9, "Pd–Zn": 3.93}, "lowest_mixture_of_other_formulas": [{"formula": "PdPt9Zn2", "space_group": "P4/mmm", "share_of_atoms": 0.75, "formation_energy_eV_per_atom": -0.273, "structure_is_from": "Alexandria"}, {"formula": "Pt3Zn", "space_group": "Pm-3m", "share_of_atoms": 0.25, "formation_energy_eV_per_atom": -0.364, "structure_is_from": "the Materials Project"}], "energy_above_that_mixture_meV_per_atom": -1}, "structure": {"cell": {"a": 3.903, "c": 15.605}, "sites": [["Pd", "1a", 0, 0, 0], ["Pt", "1c", 0.5, 0.5, 0], ["Pt", "1d", 0.5, 0.5, 0.5], ["Pt", "2h", 0.5, 0.5, 0.2514], ["Pt", "4i", 0, 0.5, 0.1282], ["Pt", "4i", 0, 0.5, 0.3755], ["Zn", "1b", 0, 0, 0.5], ["Zn", "2g", 0, 0, 0.2517]], "relaxed_in": "r²SCAN", "before_relaxation": {"source": "a calculated one from the Alexandria database", "space_group": "P4/mmm", "cell": {"a": 3.93, "c": 15.803}, "sites": [["Pd", "1a", 0, 0, 0], ["Pt", "1c", 0.5, 0.5, 0], ["Pt", "1d", 0.5, 0.5, 0.5], ["Pt", "2h", 0.5, 0.5, 0.2516], ["Pt", "4i", 0, 0.5, 0.1281], ["Pt", "4i", 0, 0.5, 0.3757], ["Zn", "1b", 0, 0, 0.5], ["Zn", "2g", 0, 0, 0.2519]]}}, "notes_on_the_results": {"notes": ["The relaxed crystal is itself among the listed phases, one from Alexandria.", "No lower state came from starting with parallel or opposed spins."]}, "run_times": {"relaxation_and_ground_state": ["The learned potential PET-MAD, first guess at the structure, which DFT may not use (16 atoms): 12 s on 4 vCPUs (AMD EPYC).", "Our DFT code, r²SCAN single point, 3 runs (16 atoms): from 21 s (32 k-points, spin-polarised) to 36 s (243 k-points, light settings) on 4 vCPUs (Intel Xeon), summing to 89 s.", "Our DFT code, r²SCAN single point, 10 runs: from 8 s (16 atoms, 243 k-points, spin-polarised, light settings) to 56 s (16 atoms, 864 k-points) on 16 vCPUs, summing to 3.9 min.", "Our DFT code, r²SCAN relaxation (16 atoms, 196 k-points, 5 steps): 14 s on 16 vCPUs (Intel Xeon).", "Our DFT code, r²SCAN single point with band energies (16 atoms, 196 k-points, bands at 111 k-points): 10 s on 16 vCPUs (AMD EPYC).", "Our DFT code, r²SCAN single point with density of states (16 atoms, 98 k-points, 784-point k-mesh for the density of states): 15 s on 16 vCPUs (Intel Xeon).", "Our DFT code, r²SCAN+SOC single point with density of states (16 atoms, 98 k-points, 784-point k-mesh for the density of states): 67 s on 16 vCPUs (Intel Xeon).", "Together these used 98 vCPU-minutes."]}}